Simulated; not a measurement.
{"formula": "AgZn3InS5", "space_group": "P1", "property": "spin–orbit splittings at the band edges", "method": {"name": "r²SCAN with spin–orbit coupling", "program": "dft", "known_error": "In our tests on 11 semiconductors with no atom heavier than tellurium, r²SCAN's split-off energies were typically 5% under the measured ones (in Carrier and Wei, arXiv:cond-mat/0403409), while its gaps are usually too narrow, and its spin splittings have had only one test against measurement (Sakano et al., arXiv:1205.3005)."}, "notes": ["The bands, and so the gap, were made self-consistent with spin–orbit coupling, with no atom moved.", "The remaining notes are on the crystal's structure and ground state.", "r²SCAN puts Cu's and Ag's filled d levels too high, so such a compound's gap is typically 0.6 to 1.1 eV too narrow, and can close."], "values": {"r²SCAN_gap_without_the_coupling_eV": 1.74, "r²SCAN_gap_with_the_coupling_eV": 1.74, "valence_top_at": "Γ", "conduction_bottom_at": "Γ", "valence_spin_splitting_meV": 0, "valence_spin_splitting_coefficient_α_eV_Å": "under 0.05", "conduction_spin_splitting_meV": 0, "conduction_spin_splitting_coefficient_α_eV_Å": "under 0.05"}, "structure": {"cell": {"a": 6.433, "b": 6.788, "c": 10.397, "alpha": 70.84, "beta": 89.95, "gamma": 89.91}, "sites": [["Ag", "1a", 0, 0, 0], ["Ag", "1a", 0.498, 0.5224, 0.6046], ["Zn", "1a", 0.0013, 0.1942, 0.5921], ["Zn", "1a", 0.4951, 0.9396, 0.7926], ["Zn", "1a", 0.4966, 0.3366, 0.0077], ["Zn", "1a", 0.496, 0.1272, 0.4069], ["Zn", "1a", 0.9893, 0.3921, 0.2111], ["Zn", "1a", 0.9945, 0.8012, 0.4052], ["In", "1a", 0.4966, 0.7371, 0.1987], ["In", "1a", 0.9962, 0.603, 0.803], ["S", "1a", 0.3585, 0.8151, 0.3969], ["S", "1a", 0.3602, 0.1768, 0.5982], ["S", "1a", 0.3605, 0.3867, 0.2072], ["S", "1a", 0.3802, 0.6019, 0.8181], ["S", "1a", 0.3932, 0.0177, 0.9891], ["S", "1a", 0.8579, 0.9498, 0.785], ["S", "1a", 0.8591, 0.3456, 0.0143], ["S", "1a", 0.8622, 0.1266, 0.4004], ["S", "1a", 0.8807, 0.7168, 0.2165], ["S", "1a", 0.8926, 0.5239, 0.596]], "relaxed_in": "r²SCAN", "starting_structure": "a calculated one from the Materials Project"}, "ground_state": {"method": "r²SCAN", "program": "dft", "energy_above_hull_meV_per_atom": 15, "magnetic_order": "none"}, "notes_on_the_results": {"notes": ["Without the coupling, the valence edge at Γ has three levels within 137 meV. With it, the second pair of levels there lies 76 meV lower than the first, and the third 137 meV lower. The closest fit to one threefold level has a split-off energy of 9.1 meV. That doesn't count as a value, since unrelated levels can fit so small an energy by chance.", "Without the coupling, the conduction edge isn't a threefold level that lies clear of the other bands, so it gets no split-off energy.", "Spins at the valence edge: the band's two branches lie within 1 meV of each other. Near Γ they have no splitting that is linear in k, or one with a coefficient under 0.05 eV Å. The fit gives about 0.037, which is too small to be resolved here.", "Spins at the conduction edge: the band's two branches lie within 1 meV of each other. Near Γ they have no splitting that is linear in k, or one with a coefficient under 0.05 eV Å. The fit gives about 0.013, which is too small to be resolved here."]}, "run_times": {"this_property": ["r²SCAN+SOC single point with band energies (20 atoms, 24 k-points, with a search for the band edges over many further k-points): 1.8 min on 16 vCPUs (AMD EPYC)."]}}